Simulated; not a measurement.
{"formula": "SrCaS6", "space_group": "C2", "property": "phonon spectrum", "method": {"name": "harmonic phonons by finite displacements in r²SCAN", "program": "Our DFT code for the forces and phonopy 4.13 for the interpolation, with our own scripts for the force constants and sums", "known_error": "In our tests of r²SCAN, 11 of 136 crystals with a measured structure had an imaginary mode, and in 7 crystals whose lowest mode was at 20i to 73i cm⁻¹, VASP's lay within 9 cm⁻¹ of it."}, "notes": ["The force constants are from frozen waves at 6 distinct wavevectors, on a superlattice that is at least 10 Å across.", "The LO–TO splitting is from Born charges and ε∞ found by perturbation theory in our DFT code with r²SCAN.", "The optical frequencies at Γ are without the shift of the longitudinal modes.", "The zone's boundary is listed only where a wave doubles the cell.", "The dispersion's lines are in the reciprocal axes of the conventional cell, and run from Γ up to the wave that doubles the primitive cell. A point with * is interpolated, which is least sure for the lowest branches, and can make a real mode imaginary. At ζ = 0 the longitudinal modes have their shift for that direction.", "A negative frequency is an imaginary one.", "Wavevectors q are in the reciprocal axes of the conventional cell.", "The remaining notes are on the crystal's structure and ground state.", "The gap in r²SCAN is typically 20 to 30% too narrow, by our tests."], "caution": "Some of these results are doubtful; see the notes after them.", "values": {"has_imaginary_modes": true, "most_imaginary_frequency_cm-1": -31, "most_imaginary_at": "q = (1, 0, 0)", "highest_frequency_cm-1": 493, "optical_frequencies_at_gamma_cm-1": [20, 56, 90, 92, 106, 116, 129, 136, 146, 163, 174, 186, 205, 206, 237, 242, 262, 473, 477, 486, 489], "highest_longitudinal_frequency_at_gamma_cm-1": 493, "frequencies_at_zone_boundary_cm-1": {"q = (1, 0, 0)": [-31, 48, 64, 70, 74, 101, 124, 126, 131, 145, 151, 154, 157, 175, 176, 191, 206, 238, 258, 261, 468, 479, 480, 489], "q = (1/2, 1/2, 1/2)": [4, 43, 56, 62, 72, 77, 103, 112, 135, 138, 151, 163, 167, 181, 189, 195, 213, 242, 257, 260, 470, 478, 482, 489], "q = (0, 0, 1/2)": [22, 46, 59, 64, 77, 83, 84, 99, 101, 121, 144, 151, 165, 174, 191, 203, 214, 249, 253, 258, 474, 479, 485, 491], "q = (1/2, 1/2, 0)": [32, 48, 62, 70, 74, 89, 109, 112, 116, 124, 141, 154, 173, 184, 189, 191, 213, 240, 259, 261, 470, 478, 483, 490], "q = (1, 0, 1/2)": [43, 53, 61, 75, 99, 100, 114, 120, 126, 139, 149, 151, 157, 178, 184, 185, 206, 245, 260, 261, 467, 477, 481, 489]}, "dispersion_cm-1": {"(ζ, 0, 0)": {"ζ = 0": [0, 0, 0, 20, 57, 91, 92, 107, 123, 135, 136, 146, 163, 174, 186, 206, 216, 242, 257, 262, 473, 481, 486, 491], "ζ = 1/4*": [-16, 31, 39, 45, 63, 91, 97, 108, 115, 134, 140, 149, 159, 177, 183, 204, 214, 244, 252, 265, 473, 480, 485, 491], "ζ = 1/2*": [-26, 51, 62, 70, 79, 96, 99, 108, 117, 132, 146, 153, 155, 176, 183, 197, 212, 243, 252, 265, 471, 479, 483, 490], "ζ = 3/4*": [-30, 51, 67, 75, 76, 96, 118, 119, 130, 134, 152, 153, 156, 174, 183, 190, 208, 240, 256, 262, 469, 479, 481, 489], "ζ = 1": [-31, 48, 64, 70, 74, 101, 124, 126, 131, 145, 151, 154, 157, 175, 176, 191, 206, 238, 258, 261, 468, 479, 480, 489]}, "(0, ζ, 0)": {"ζ = 0": [0, 0, 0, 20, 56, 90, 93, 106, 116, 129, 136, 163, 173, 182, 186, 205, 209, 237, 242, 276, 473, 477, 487, 489], "ζ = 1/4*": [-24, 17, 34, 52, 60, 89, 97, 110, 116, 129, 139, 163, 173, 180, 188, 203, 208, 237, 246, 274, 472, 478, 486, 489], "ζ = 1/2*": [-28, 34, 49, 71, 81, 98, 101, 117, 119, 134, 140, 164, 170, 176, 188, 197, 206, 238, 253, 269, 470, 479, 482, 490], "ζ = 3/4*": [-30, 45, 61, 74, 75, 98, 122, 123, 127, 143, 143, 159, 161, 175, 181, 193, 206, 238, 259, 262, 468, 480, 480, 489], "ζ = 1": [-31, 48, 64, 70, 74, 101, 124, 126, 131, 145, 151, 154, 157, 175, 176, 191, 206, 238, 258, 261, 468, 479, 480, 489]}, "(0, 0, ζ)": {"ζ = 0": [0, 0, 0, 45, 62, 92, 94, 108, 116, 129, 136, 146, 164, 174, 187, 206, 214, 242, 262, 263, 473, 478, 486, 491], "ζ = 1/8*": [8, 19, 25, 46, 63, 91, 95, 106, 114, 125, 141, 146, 163, 174, 187, 207, 212, 243, 261, 263, 473, 478, 486, 491], "ζ = 1/4*": [16, 36, 45, 50, 64, 87, 94, 102, 109, 122, 145, 148, 163, 174, 188, 208, 210, 245, 258, 261, 474, 479, 486, 491], "ζ = 3/8*": [21, 45, 52, 63, 70, 81, 91, 101, 103, 121, 145, 150, 164, 174, 190, 205, 212, 248, 254, 259, 474, 479, 485, 491], "ζ = 1/2": [22, 46, 59, 64, 77, 83, 84, 99, 101, 121, 144, 151, 165, 174, 191, 203, 214, 249, 253, 258, 474, 479, 485, 491]}}, "density_of_states": {"bin_width_cm-1": 25, "percent_of_modes": [2, 5, 10, 7, 11, 10, 9, 11, 5, 4, 8, 0, 0, 0, 0, 0, 0, 0, 4, 12], "percent_imaginary": 1.7}, "mean_frequency_cm-1": null, "zero_point_energy_meV_per_atom": null, "vibrational_entropy_J_per_K_mol_atoms": null, "isochoric_heat_capacity_J_per_K_mol_atoms": null}, "structure": {"cell": {"a": 7.881, "b": 7.075, "c": 6.838, "beta": 90.7}, "sites": [["Sr", "2a", 0, 0, 0], ["Ca", "2b", 0, 0.495, 0.5], ["S", "2a", 0, 0.456, 0], ["S", "2b", 0, 0.9697, 0.5], ["S", "4c", 0.1583, 0.6331, 0.8441], ["S", "4c", 0.1751, 0.1493, 0.6342]], "relaxed_in": "r²SCAN", "starting_structure": "a calculated one from the Open Quantum Materials Database"}, "ground_state": {"method": "r²SCAN", "program": "our DFT code", "energy_above_hull_meV_per_atom": 66, "magnetic_order": "none"}, "notes_on_the_results": {"notes": ["There are imaginary modes at 1 of the 6 wavevectors that were calculated. The lowest calculated mode is 31i cm⁻¹ at the zone-boundary point q = (1, 0, 0). It has 94% of its kinetic energy on S, and moves the atoms mostly along c. S moves furthest. So the crystal would distort at 0 K, unless zero-point motion prevents it. Heat can make such a structure stable, which harmonic phonons can't show.", "The sums over the modes don't count as values, since they need every mode to be real. With every imaginary mode, which is 1.7% of all, taken as a real one of the same size, the sums over the zone give a mean frequency of 198 cm⁻¹, a zero-point energy of 36.7 meV per atom, and at 298 K an entropy of 34.5 and a heat capacity of 22.5 J/(K·mol of atoms). The lowest gap in the spectrum runs from 276 to 467 cm⁻¹."]}, "run_times": {"this_property": ["Our DFT code, r²SCAN single point, 29 runs (8 atoms, 128 k-points): 15 to 19 s each on 4 vCPUs (AMD EPYC), summing to 8.4 min.", "Our DFT code, r²SCAN single point, 88 runs (16 atoms, 64 k-points): 8 to 18 s each on 16 vCPUs, summing to 17 min.", "Our DFT code, r²SCAN DFPT permittivity and Born charges with their ground state (8 atoms, 128 k-points, further k-points of its own for the field's response): 22 s on 16 vCPUs (AMD EPYC).", "phonopy, phonon spectrum and thermal properties from given force constants (8 atoms): 2 s on 4 vCPUs (Intel Xeon).", "phonopy, phonon density of states from given force constants (8 atoms): 2 s on 4 vCPUs (Intel Xeon).", "phonopy, phonon dispersion from given force constants (8 atoms): 1 s on 4 vCPUs (Intel Xeon).", "Together these used 5.3 vCPU-hours."]}}